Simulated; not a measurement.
{"formula": "ScMgAg", "space_group": "Pnma", "property": "orbital make-up of the electronic states", "method": {"name": "r²SCAN, with Löwdin's projections of the states", "program": "our DFT code", "known_error": "In our tests on 61 crystals, our DFT code and VASP agreed within 0.05 eV on a centre and 1 point on a share nine times in ten, but another choice of orbitals often changes a share by 10 to 60% of itself, and typically moves a centre by 0.1 eV, or by 0.3 for an early metal's d and 0.7 for a metal's p."}, "notes": ["Our DFT code projects the states on free atoms' orbitals, made orthogonal by Löwdin's method, and our own script averages over energy, so counts and shares are approximate.", "A shell's centre is the mean energy of the middle 80% of its filled states, over all its element's atoms, and its marks are the means around their 10% and 90% points. Its count includes its share of the bonds, so a formally empty shell has one too.", "Energies are from the Fermi level, and states are counted down to −12 eV, or −17 for Sc 3d. A shell may have gaps between its marks, so its centre is a mean and needn't be a level. Weight in a distant band can pull a mark far out, and the centre too.", "Densities of states are of both spins, and are converged to about 5%, except beside narrow peaks and in dips. Those at the Fermi level are averaged over about 0.1 eV, so beside a steep edge they take in its tail.", "The rest of the states lies in shells that aren't named, such as most elements' outer s, or in no orbital, as between the atoms. Most metals' empty p shells aren't projected on, so their neighbours' counts and shares take in part of that weight.", "The d shell of Sc is wide enough to take in part of the neighbours' states, so its weight in the filled states and at the Fermi level can be too high."], "values": {"filled_shells": {"Sc 3d": {"electrons_per_atom": 1.9, "centre_eV": -1.34, "lower_mark_eV": -4.6, "upper_mark_eV": -0.1}, "Ag 4d": {"electrons_per_atom": 9.8, "centre_eV": -5.46, "lower_mark_eV": -5.7, "upper_mark_eV": -5.1}}, "states_at_the_fermi_level_per_eV_per_atom": 0.79, "mean_states_per_eV_per_atom_in_ranges_from_the_fermi_level": {"−1.5 to 0 eV": 0.55, "−0.3 to 0 eV": 0.72, "0 to 0.3 eV": 1.09, "0 to 1.5 eV": 0.96}, "shares_at_the_fermi_level_percent": {"Sc 3d": 61, "Ag 4d": 2, "the rest": 37}, "states_at_the_fermi_level_per_eV_per_atom_of_its_element": {"Sc 3d": 1.44, "Ag 4d": 0.05}}, "structure": {"cell": {"a": 6.526, "b": 4.552, "c": 8.367}, "sites": [["Sc", "4c", 0.0389, 0.25, 0.1851], ["Mg", "4c", 0.1512, 0.25, 0.555], ["Ag", "4c", 0.2375, 0.25, 0.875]], "relaxed_in": "r²SCAN", "starting_structure": "a calculated one from the Alexandria database"}, "ground_state": {"method": "r²SCAN", "program": "our DFT code", "energy_above_hull_meV_per_atom": 24, "magnetic_order": "none"}, "notes_on_the_results": {"notes": ["Within 1.5 eV of the Fermi level the density of states, per eV and atom and averaged over about 0.1 eV, is highest (1.22) at +0.20 eV. Within 1.5 eV of the Fermi level it is lowest (0.37) at −1.25 eV.", "The remaining notes are on the crystal's structure and ground state.", "Another structure of this formula, one built by analogy with a form of YMgAg, in space group P-62m, lies 17 meV per atom below the crystal."]}, "run_times": {"this_property": ["Our DFT code, r²SCAN single point with density of states (12 atoms, 240 k-points, 1,200-point k-mesh for the density of states): 52 s on 16 vCPUs (Intel Xeon)."]}}